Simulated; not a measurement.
{"formula": "MnScInF6", "space_group": "P312", "property": "electric field gradients and quadrupole couplings", "method": {"name": "r²SCAN+U (U = 1.7 eV on Mn)", "program": "dft", "known_error": "In our tests on 74 crystals, none a known magnet or with a U, 83 quadrupole couplings lay typically 10% from the measured ones, but small ones can be far off, and in four salts with nearly degenerate d orbitals Fe's Mössbauer splittings were mostly 1.6 to 3 times too large."}, "notes": ["The gradients are for atoms at rest. Vzz is the tensor's principal value of largest size. A coupling is the size of eQVzz/h, for the isotope's tabulated quadrupole moment Q (Stone, IAEA, INDC(NDS)-0833, 2021).", "Spin–orbit coupling is left out, which can move the gradients at and beside In. In our tests it moved some heavy elements' by next to nothing, and Bi's in Bi₂Se₃ by over half.", "The gradients are those of the magnetic state, whose order, uneven filling of the orbitals or slight distortion can give a site a gradient or an asymmetry that the structure's symmetry forbids. Where it makes a site's atoms differ, the largest is given. An NQR line leaves out the hyperfine field of that order, which would split it.", "The remaining notes are on the crystal's structure and ground state.", "In our tests on five chlorides and bromides, the gap in r²SCAN with a U was up to 1.5 eV too narrow. We have tested no fluoride, whose gap may be several eV too narrow.", "r²SCAN+U can choose the wrong magnetic order, or give one to a crystal that really has none."], "caution": "The crystal's structure or ground state is in some doubt; see the notes after the results.", "structure": {"cell": {"a": 5.631, "c": 5.71}, "sites": [["Mn", "1a", 0, 0, 0], ["Sc", "1c", "1/3", "2/3", 0], ["In", "1f", "2/3", "1/3", 0.5], ["F", "6l", 0.0556, 0.3468, 0.1943]], "relaxed_in": "r²SCAN+U (U = 1.7 eV on Mn)", "starting_structure": "a calculated one from the Alexandria database"}, "values": {"sites": {"Mn": {"Vzz_1e21_V_per_m2": 1.8, "asymmetry": 0.0, "isotope": "55Mn", "quadrupole_coupling_size_MHz": 14.4, "highest_NQR_line_MHz": 4.31}, "Sc": {"Vzz_1e21_V_per_m2": 1.18, "asymmetry": 0.0, "isotope": "45Sc", "quadrupole_coupling_size_MHz": 6.27, "highest_NQR_line_MHz": 1.34}, "In": {"Vzz_1e21_V_per_m2": -1.05, "asymmetry": 0.0, "Vzz_axis": "along c", "isotope": "115In", "quadrupole_coupling_size_MHz": 19.6, "highest_NQR_line_MHz": 3.27}, "F": {"Vzz_1e21_V_per_m2": -2.96, "asymmetry": 0.71}}}, "ground_state": {"method": "r²SCAN+U", "program": "dft", "energy_above_hull_meV_per_atom": 69, "magnetic_order": "ferromagnetic", "kind_of_order_is_decided_in_this_method": false}, "notes_on_the_results": {"notes": ["By Löwdin's projections, In's p orbital along the axis of Vzz holds 0.17 electrons, and the two across it 0.14 each on average. These counts move charge from anions to cations, so they compare only between sites with like neighbours, and to about 0.03 electron. In our tests an imbalance of under 0.2 electron followed the gradient poorly.", "The remaining notes are on the crystal's structure and ground state.", "The magnetic order is undecided, since the lowest states are too close to rank with confidence.", "The gap depends on the order: in r²SCAN+U and on the same k-points, another state, with opposed spins and no net moment, has a gap that is 0.26 eV wider."]}, "run_times": {"this_property": ["r²SCAN+U single point with electric field gradients (9 atoms, 392 k-points, spin-polarised): 50 s on 4 vCPUs (AMD EPYC).", "r²SCAN+U single point (9 atoms, 392 k-points, spin-polarised): 72 s on 4 vCPUs (AMD EPYC).", "Together these used 8.1 vCPU-minutes."]}}